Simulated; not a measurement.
{"formula": "Ba4Ti3O10", "space_group": "Fmm2", "property": "piezoelectric response", "method": {"name": "r²SCAN, from the Berry phases and stresses of strained cells, the Born charges and the vibrations at Γ, at 0 K", "program": "dft", "known_error": "In our tests of r²SCAN on three crystals like wurtzite, d₃₃ was 2 to 20% from the measured one, and a soft crystal's coefficients, or those whose electrons' and atoms' parts largely cancel, can be much further off."}, "notes": ["The coefficients are the independent ones of one domain, in Voigt's notation, with x along a and y in the plane of a and b. e is for a held strain, and d for a free crystal.", "The remaining notes are on the crystal's structure and ground state.", "The gap in r²SCAN is typically 20 to 30% too narrow, by our tests."], "structure": {"cell": {"a": 5.702, "b": 29.161, "c": 5.723}, "sites": [["Ba", "8c", 0, 0.0677, 0], ["Ba", "8c", 0, 0.2015, 0.0015], ["Ti", "4a", 0, 0, 0.4856], ["Ti", "8c", 0, 0.1374, 0.4878], ["O", "8c", 0, 0.068, 0.5159], ["O", "8c", 0, 0.2036, 0.5151], ["O", "8d", 0.244, 0, 0.2691], ["O", "16e", 0.2446, 0.1369, 0.2669]], "relaxed_in": "r²SCAN", "starting_structure": "a calculated one from the Materials Project"}, "values": {"largest_longitudinal_e_C_per_m2": 4.79, "largest_longitudinal_d_pC_per_N": 68.6, "largest_shear_d_pC_per_N": 151, "size_of_hydrostatic_d_pC_per_N": 25.7, "largest_longitudinal_g_mV_m_per_N": 102, "largest_thickness_coupling_k2_percent": 35.5, "largest_shear_thickness_coupling_k2_percent": 59.0, "largest_clamped_film_e31f_C_per_m2": 4.79, "largest_harvesting_figure_GPa": 35.4, "e_C_per_m2": {"e15": -3.75, "e24": -0.28, "e31": -2.43, "e32": -0.38, "e33": -3.61}, "d_pC_per_N": {"d15": -151, "d24": -4.4, "d31": -14.1, "d32": 11.7, "d33": -23.2}, "elastic_constants_GPa": {"C11": 228, "C12": 81.0, "C13": 6.8, "C22": 222, "C23": 78.7, "C33": 191, "C44": 62.5, "C55": 24.8, "C66": 63.5}}, "ground_state": {"method": "r²SCAN", "program": "dft", "energy_above_hull_meV_per_atom": 3, "magnetic_order": "none"}, "notes_on_the_results": {"notes": ["The longitudinal e is largest in size along (x, y, z) = (0.69, 0.00, 0.72), at −4.79 C/m². Of that, +0.26 comes from the electrons with the atoms held, and −5.05 from the atoms' shifts.", "A plate's most nearly longitudinal thickness vibration has a coupling k² of up to 35.5%, with the plate's normal along (x, y, z) = (0.66, 0.00, 0.75). Along it, the static permittivity with the cell held is 35.5, and the stiffness against stretching is 132 GPa. A shear thickness vibration's k² is up to 59.0%, with the normal along a.", "In a film that its substrate holds in the plane, the transverse coefficient e₃₁,f, which is the charge on its faces for a stretch in the plane, is up to 4.79 C/m² in size, with the film's normal along (x, y, z) = (0.93, 0.00, 0.37). The harvesting figure e₃₁,f²/ε is up to 35.4 GPa, with the normal along (x, y, z) = (0.90, 0.00, 0.44), where the film's relative permittivity is 70.3.", "In size, the largest longitudinal d is 68.6 pC/N, along (x, y, z) = (0.78, 0.00, 0.62). The largest voltage coefficient g of a plate with electrodes on its faces, which is d over the free crystal's permittivity, both along its normal, is 102 mV m/N, along (x, y, z) = (0.63, 0.00, 0.78). The largest shear coefficient of any cut is 151 pC/N in size, with the field along a, and the shear in a plane that contains the field. The hydrostatic coefficient, which is the polarisation that an equal pressure on all sides gives, is 25.7 pC/N in size. For a field along the polar axis, in whichever sense gives the larger result, the least of the three principal strain coefficients is −11.7 pC/N."]}, "run_times": {"this_property": ["r²SCAN DFPT Γ-point phonons, permittivity and Born charges with their ground state (17 atoms, 60 k-points, 144-point k-mesh for the field's response in a reduced basis): 19 min on 16 vCPUs (Intel Xeon).", "r²SCAN single point with Berry-phase polarisation (17 atoms, 6×6×6 k-mesh): 2.1 min on 4 vCPUs (AMD EPYC).", "r²SCAN single point with Berry-phase polarisation, 6 runs (17 atoms, 6×6×6 k-mesh): 31 to 37 s each on 16 vCPUs (AMD EPYC), summing to 3.2 min.", "Together these used 6.2 vCPU-hours."]}}